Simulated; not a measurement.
{"formula": "Y2Pd3", "space_group": "Immm", "property": "electric field gradients and quadrupole couplings", "method": {"name": "r²SCAN", "program": "our DFT code", "known_error": "In our tests on 74 crystals, 83 quadrupole couplings of various elements lay typically 10% from the measured ones, and within 25% four times in five, though small ones can be far off."}, "notes": ["The gradients are for atoms at rest. Vzz is the tensor's principal value of largest size. A coupling is the size of eQVzz/h, for the isotope's tabulated quadrupole moment Q (Stone, IAEA, INDC(NDS)-0833, 2021). A site's number counts its element's sites in the structure's order."], "caution": "Some of these results are doubtful; see the notes after them.", "structure": {"cell": {"a": 4.026, "b": 6.61, "c": 7.746}, "sites": [["Y", "4i", 0, 0, 0.2747], ["Pd", "2b", 0, 0.5, 0.5], ["Pd", "4g", 0, 0.2964, 0]], "relaxed_in": "r²SCAN", "starting_structure": "a calculated one from the Alexandria database"}, "values": {"sites": {"Y": {"Vzz_1e21_V_per_m2": -3.64, "asymmetry": 0.86}, "Pd1": {"Vzz_1e21_V_per_m2": 15.1, "asymmetry": 0.77, "Vzz_axis": "along c", "isotope": "105Pd", "quadrupole_coupling_size_MHz": 241, "highest_NQR_line_MHz": 66.2}, "Pd2": {"Vzz_1e21_V_per_m2": 16.5, "asymmetry": 0.33, "Vzz_axis": "along c", "isotope": "105Pd", "quadrupole_coupling_size_MHz": 263, "highest_NQR_line_MHz": 77.3}}}, "ground_state": {"method": "r²SCAN", "program": "our DFT code", "energy_above_hull_meV_per_atom": 49, "magnetic_order": "none"}, "notes_on_the_results": {"notes": ["By Löwdin's projections, Pd1's d orbitals hold 9.38 electrons, and dxy + dx²−y² − (dxz + dyz)/2 − dz² is +0.02, with z along the axis of Vzz; Pd2's d orbitals hold 9.35 electrons, and dxy + dx²−y² − (dxz + dyz)/2 − dz² is +0.03, with z along the axis of Vzz. These counts move charge from anions to cations, so they compare only between sites with like neighbours, and to about 0.03 electron. A positive imbalance makes Vzz more positive, but uneven p orbitals, which aren't counted, often outweigh it.", "The gradient at Pd1 and Pd2 is what is left of large parts that cancel. In our repeats of gradients over 0.3 × 10²¹ V/m² that passed our other checks, our DFT code's and VASP's sizes differed by over a quarter at 3 of 36 sites of Pd and 12 of 55 of Pt.", "At Y, a coarser mesh of k-points may change the gradient by up to a quarter, or by 0.04 × 10²¹ V/m² where it is small.", "Where the asymmetry is near 1, Vzz's sign and axis say little."]}, "run_times": {"this_property": ["Our DFT code, r²SCAN single point with electric field gradients (5 atoms, 4,800 k-points): 18 s on 16 vCPUs (AMD EPYC).", "Our DFT code, r²SCAN single point with electric field gradients (5 atoms, 2,304 k-points): 27 s on 4 vCPUs (AMD EPYC).", "Our DFT code, r²SCAN single point (5 atoms, 1,008 k-points): 17 s on 4 vCPUs (AMD EPYC).", "Together these used 7.7 vCPU-minutes."]}}